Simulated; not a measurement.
{"formula": "Sr2AlHO3", "space_group": "I4mm", "property": "Bader charges", "method": {"name": "r²SCAN, with Bader's analysis of the density", "program": "our DFT code", "known_error": "In our tests on over 100 crystals, our DFT code's and VASP's mean charges of an element differed by 0.01 e in the median, and by about 0.3 e at most, in perchlorates, where our DFT code's match a calculation with all the electrons."}, "notes": ["A Bader charge is not an oxidation state: in a salt it's usually smaller, and in an alloy it also counts how the atoms share the space.", "Our own script averages the atoms' charges, and gives any maximum of the density on a bond between two like atoms of a non-metal or metalloid to those atoms.", "The remaining notes are on the crystal's structure and ground state.", "The gap in r²SCAN is typically 20 to 30% too narrow, by our tests."], "structure": {"cell": {"a": 3.754, "c": 12.841}, "sites": [["Sr", "2a", 0, 0, 0], ["Sr", "2a", 0, 0, 0.2744], ["Al", "2a", 0, 0, 0.621], ["O", "2a", 0, 0, 0.4766], ["O", "4b", 0, 0.5, 0.1426], ["H", "2a", 0, 0, 0.8062]], "relaxed_in": "r²SCAN", "starting_structure": "a calculated one, made by putting other elements into a structure from the Materials Project or the Crystallography Open Database and relaxing it with the learned potential PET-OMat"}, "values": {"mean_charges_e": {"Sr": 1.55, "Al": 2.56, "O": -1.63, "H": -0.75}, "mean_basin_volumes_Å3": {"Sr": 16.5, "Al": 3.4, "O": 14.0, "H": 12.0}}, "ground_state": {"method": "r²SCAN", "program": "our DFT code", "energy_above_hull_meV_per_atom": 20, "magnetic_order": "none"}, "run_times": {"this_property": ["Our DFT code, r²SCAN single point with Bader charges (7 atoms, 400 k-points): 7 s on 4 vCPUs (Intel Xeon)."]}}